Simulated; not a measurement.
{"formula": "GaP", "space_group": "F-43m", "property": "the band gap in LAK, TASK, mTASK or HLE17, semilocal stand-ins for a hybrid", "method": {"name": "a meta-GGA made for gaps, starting from the crystal as relaxed in r²SCAN", "program": "VASP 6.6.1", "settings": {"functional": "mTASK"}, "run_in": "mTASK", "in_general": "Each meta-GGA is self-consistent on the ground state's structure and magnetic order, without spin–orbit coupling. In our tests against measured gaps, mean errors for s–p semiconductors and wide-gap insulators were: TASK +0.1 and −0.5 eV, mTASK +0.4 and +0.5, LAK −0.2 and −2.4, HLE17 −0.3 and −1.7, and r²SCAN −0.6 and −2.5. All were low for oxides with empty d shells, and TASK averaged −0.7 in oxides and fluorides. VASP gives the levels, and our own scripts find the band edges. Any check in GPAW calls Libxc through a wrapper of our own for LAK and HLE17, and makes some of its PAW files afresh."}, "values": {"band_gap_in_mTASK_in_eV": 2.57, "excess_of_the_least_direct_gap_over_the_band_gap_in_mTASK_in_eV": 0.76}, "structure": {"cell": {"a": 5.451}, "sites": [["Ga", "4a", 0, 0, 0], ["P", "4c", 0.25, 0.25, 0.25]], "relaxed_in": "r²SCAN", "starting_structure": "a measured one from the Crystallography Open Database"}, "notes_on_the_results": {"notes": ["Band gap in mTASK, by VASP, on the structure that r²SCAN gave: 2.57 eV, indirect, from Γ to a point near k = (0.82, 0, 0). The least direct gap is 3.34 eV, at Γ. Here k is in the reciprocal axes of the conventional cell.", "Band gap in r²SCAN itself, by our DFT code in the ground state: 1.84 eV, indirect, from Γ to a point near k = (0.85, 0, 0)."]}, "run_times": {"this_calculation": ["VASP, mTASK ground state and band-edge search (2 atoms, 6×6×6 k-mesh): 25 s on 16 vCPUs (AMD EPYC)."]}}